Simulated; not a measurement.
{"formula": "C24H22Mn3N28", "space_group": "C2", "property": "magnetic ground state among collinear orders", "method": {"name": "r²SCAN+rVV10", "program": "dft", "known_error": "On insulators without a U in our tests, it told rightly whether a magnet has a net moment or is an antiferromagnet in 124 of 135, missed measured ordered moments by 0.4 μB on average, and gave an order to 9 of 22 that really have none. Its competing phases and elements may have used any of our builds. Put on one zero, their energies agreed within 0.13 meV per atom in nine of ten, but about one magnetic run in fifty ended in another state."}, "notes": ["The moments are spins alone, and a site's is that within a sphere whose radius is about 0.4 of its atom's shortest bond.", "A label such as Mn1 counts that element's sites, in the structure's order.", "r²SCAN makes azides too stable beside N₂. So an azide can seem stable though the real one would release energy by giving off N₂.", "Without a U, the gap in r²SCAN+rVV10 of a compound with moments on an open d shell can be several times too narrow."], "caution": "Some of these results are doubtful; see the notes after them.", "structure": {"cell": {"a": 16.784, "b": 10.728, "c": 12.361, "beta": 129.66}, "sites": [["Mn", "2a", 0, -0.0005, 0], ["Mn", "4c", 0.114, 0.5325, 0.0301], ["C", "4c", 0.0542, 0.0518, 0.2934], ["C", "4c", 0.0989, 0.0327, 0.4331], ["C", "4c", 0.1213, 0.4892, 0.7798], ["C", "4c", 0.1207, 0.5186, 0.6699], ["C", "4c", 0.1349, 0.8783, 0.2927], ["C", "4c", 0.1262, 0.6429, 0.6445], ["C", "4c", 0.1337, 0.696, 0.8389], ["C", "4c", 0.132, 0.7335, 0.7296], ["C", "4c", 0.1389, 0.7862, 0.9335], ["C", "4c", 0.1518, 0.7984, 0.2148], ["C", "4c", 0.1644, 0.9312, 0.5036], ["C", "4c", 0.1825, 0.8526, 0.4325], ["N", "4c", 0.0561, 0.5277, 0.1436], ["N", "4c", 0.0709, 0.9767, 0.2238], ["N", "4c", 0.0923, 0.5386, 0.2639], ["N", "4c", 0.1135, 0.1253, 0.0414], ["N", "4c", 0.114, 0.8288, 0.0891], ["N", "4c", 0.1186, 0.232, 0.0236], ["N", "4c", 0.1251, 0.5503, 0.3785], ["N", "4c", 0.1219, 0.7408, 0.0164], ["N", "4c", 0.114, 0.211, 0.697], ["N", "4c", 0.1269, 0.3363, 0.0062], ["N", "4c", 0.1288, 0.5754, 0.8637], ["N", "4c", 0.16, 0.9047, 0.9314], ["N", "4c", 0.1676, 0.1247, 0.7451], ["N", "4c", 0.2226, 0.0348, 0.7926], ["H", "4c", 0.0019, 0.1294, 0.2349], ["H", "4c", 0.0815, 0.097, 0.4831], ["H", "4c", 0.1164, 0.3933, 0.8024], ["H", "4c", 0.115, 0.4448, 0.6056], ["H", "4c", 0.1247, 0.6682, 0.5584], ["H", "4c", 0.1354, 0.8314, 0.7116], ["H", "4c", 0.1637, 0.9673, 0.9959], ["H", "4c", 0.1815, 0.936, 0.8751], ["H", "4c", 0.196, 0.7131, 0.264], ["H", "4c", 0.2017, 0.9159, 0.6133], ["H", "4c", 0.2329, 0.7722, 0.483]], "relaxed_in": "r²SCAN+rVV10", "starting_structure": "a measured one from the Crystallography Open Database"}, "values": {"magnetic_order": "ferrimagnetic", "kind_of_order_is_decided_in_this_method": false, "net_moment_μB_per_formula_unit": 5.0, "magnetisation_T": 0.068, "site_moments_μB": {"Mn1": -4.06, "Mn2": 4.08, "N7": 0.04}, "list_of_orders": [{"order": "spins opposed in none of the Mn2–Mn2 pairs at 3.40 Å, all of the Mn1–Mn2 pairs at 5.28 Å, none at 6.74 Å and all at 9.29 Å", "energy_meV_per_magnetic_atom": -17.0}, {"order": "the ground state's order (spins opposed in none of the Mn2–Mn2 pairs at 3.40 Å, all of the Mn1–Mn2 pairs at 5.28 Å, all at 6.74 Å and all at 9.29 Å)", "energy_meV_per_magnetic_atom": -16.9}, {"order": "spins opposed in none of the Mn2–Mn2 pairs at 3.40 Å, all of the Mn1–Mn2 pairs at 5.28 Å, none at 6.74 Å and none at 9.29 Å", "energy_meV_per_magnetic_atom": -16.9}, {"order": "spins opposed in all of the Mn2–Mn2 pairs at 3.40 Å, half of the Mn1–Mn2 pairs at 5.28 Å, none at 6.74 Å and all at 9.29 Å", "energy_meV_per_magnetic_atom": -4.7}, {"order": "parallel spins", "energy_meV_per_magnetic_atom": 0}]}, "ground_state": {"method": "r²SCAN+rVV10", "program": "dft", "energy_above_hull_meV_per_atom": 297}, "notes_on_the_results": {"notes": ["By their coarse meshes of k-points, the list's energies can be several meV off.", "Its volume ends 6% smaller than in the measured structure from which it began. The calculation leaves out thermal and zero-point expansion.", "The magnetic order is undecided, since the lowest states are too close to rank with confidence. One of them has opposed spins and no net moment, and the values are for another. Spins are parallel out to 3.40 Å, and opposed in all of the Mn1–Mn2 pairs at 5.29 Å and in all at 5.96 Å.", "No state is clearly lower than this one, of those found from 12 collinear starts. The list's distances and energies, per Mn, are from rougher runs with fewer k-points, on the structure relaxed from parallel spins. With the two compared states relaxed and with the full k-points, this state lies 17.9 meV per Mn below parallel spins. The list leaves out further states, from −16.9 up."]}}